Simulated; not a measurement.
{"formula": "TlPb2YBr8", "space_group": "P2/m", "property": "relaxed structure and formation energy", "method": {"name": "r²SCAN+rVV10", "program": "dft"}, "notes": ["A learned potential took the relaxation's first steps, and DFT finished it. No distortion of lower symmetry was looked for, except any that an order of spins or orbitals brings, so the crystal may be unstable against one.", "The values with spin–orbit coupling rest on a further run, with no atom moved. All the others leave it out. In our tests on four compounds of Pb, formation energies lay 0.12 eV per atom below measured enthalpies on average without the coupling, and 0.03 below with it.", "The hull is built from a list of measured and predicted phases of these elements, in the same method. Most of those were relaxed by a learned potential and then loosely by DFT, which in a few left the potential's cell as it was.", "In our tests the cohesive energies of 22 transition metals missed by 0.4 eV per atom on average, and a compound carries its elements' errors in proportion.", "Without spin–orbit coupling, which lowers free atoms of Tl, Pb, Bi and Po, the cohesive energy is too high.", "A label such as Br1 counts that element's sites, in the structure's order.", "Our list of phases has no other structure of this formula, so none was compared.", "The gap of a halide in r²SCAN+rVV10 is typically 25 to 35% too narrow, by our tests.", "With spin–orbit coupling a gap in r²SCAN+rVV10 is usually too narrow, so it needn't be nearer the real one than the gap without."], "values": {"formation_energy_eV_per_atom": -1.348, "energy_above_hull_meV_per_atom": 63, "cohesive_energy_eV_per_atom": 3.41, "band_gap_eV": 2.98, "gap_is_direct": false, "least_direct_gap_eV": 3.18, "density_g_per_cm3": 5.17, "volume_Å3_per_atom": 36.04, "magnetic_order": "none", "formation_energy_with_spin_orbit_eV_per_atom": -1.286, "band_gap_with_spin_orbit_eV": 2.39, "least_direct_gap_with_spin_orbit_eV": 2.68, "dimensions_of_bonding": 3, "is_polar": false, "nearest_neighbours_Å": {"Y–Br": 2.79, "Pb–Br": 2.94, "Tl–Br": 3.19}, "neighbours": {"Tl": "6 Br (2 at 3.19 and 4 at 3.22 Å) [TlBr₆ octahedron, angles 75 to 105°]", "Pb": "6 Br (2 at 2.94, 2 at 3.03 and 2 at 3.16 Å) [PbBr₆ octahedron, angles 79 to 98°]", "Y": "6 Br (4 at 2.79 and 2 at 2.82 Å) [YBr₆ octahedron]", "Br1": "2 Pb at 2.94 Å and 1 Tl at 3.19 Å", "Br2": "1 Y at 2.82 Å and 2 Pb at 3.16 Å", "Br3": "1 Y at 2.79 Å, 1 Pb at 3.03 Å and 1 Tl at 3.22 Å"}, "lowest_mixture_of_other_formulas": [{"formula": "PbBr2", "space_group": "Pnma", "share_of_atoms": 0.5, "formation_energy_eV_per_atom": -1.055, "structure_is_from": "the Materials Project"}, {"formula": "Tl2YBr5", "space_group": "Pnma", "share_of_atoms": 0.333, "formation_energy_eV_per_atom": -1.586, "structure_is_by_analogy": true}, {"formula": "YBr3", "space_group": "C2/m", "share_of_atoms": 0.167, "formation_energy_eV_per_atom": -2.13, "structure_is_from": "the Materials Project"}], "energy_above_that_mixture_meV_per_atom": 63}, "structure": {"cell": {"a": 6.733, "b": 9.066, "c": 7.085, "beta": 90.71}, "sites": [["Tl", "1a", 0, 0, 0], ["Pb", "2l", 0.5, 0.2499, 0.5], ["Y", "1b", 0, 0.5, 0], ["Br", "2m", 0.2558, 0, 0.6234], ["Br", "2n", 0.2267, 0.5, 0.6672], ["Br", "4o", 0.2516, 0.2819, 0.1434]], "relaxed_in": "r²SCAN+rVV10", "before_relaxation": {"source": "a calculated one from the Alexandria database", "space_group": "P2/m", "cell": {"a": 6.873, "b": 9.246, "c": 7.254, "beta": 90.89}, "sites": [["Tl", "1a", 0, 0, 0], ["Pb", "2l", 0.5, 0.2497, 0.5], ["Y", "1b", 0, 0.5, 0], ["Br", "2m", 0.2679, 0, 0.6317], ["Br", "2n", 0.2367, 0.5, 0.6794], ["Br", "4o", 0.24, 0.2834, 0.1535]]}}, "notes_on_the_results": {"notes": ["Through its 6 Br, Tl shares edges with 2 Y, and corners with 8 Pb. Through its 6 Br, Pb shares edges with 2 Pb, and corners with 4 Tl and 4 Y. Through its 6 Br, Y shares edges with 2 Tl, and corners with 8 Pb.", "The formation energy is relative to hcp Tl, fcc Pb, hcp Y (ferromagnetic in r²SCAN+rVV10, unlike the real metal; the moments lower that metal by about 40 meV per Y atom) and solid Br₂.", "No moments survive from a start with parallel spins.", "The band gap is indirect, from a point near k = (0.13, 0.5, −0.13) to the zone-boundary point k = (0.5, 0, 0). The least direct gap lies at the zone-boundary point k = (0.5, 0.5, 0). Here k is in the reciprocal axes of the conventional cell."], "on_the_method": {"known_error": "On compounds with a large volume per atom in our tests, it missed measured formation enthalpies by 0.06 eV per atom and volumes by 1.7% on average. Its competing phases and elements may have used any of our builds. Put on one zero, their energies agreed within 0.13 meV per atom in nine of ten, but about one magnetic run in fifty ended in another state."}}, "run_times": {"relaxation_and_ground_state": ["The learned potential PET-MAD, first guess at the structure, which DFT may not use (12 atoms): 14 s on 4 vCPUs (AMD EPYC).", "r²SCAN+rVV10 single point, 2 runs (12 atoms): 14 s (16 k-points) and 27 s (24 k-points, spin-polarised) on 4 vCPUs (Intel Xeon).", "r²SCAN+rVV10 relaxation, 2 runs (12 atoms): 12 s (24 k-points, 7 steps) and 19 s (96 k-points, 2 steps) on 16 vCPUs (Intel Xeon).", "r²SCAN+rVV10 single point with band energies, 2 runs (12 atoms, 24 k-points): 10 s (bands at 71 k-points) and 12 s (bands at 57 k-points) on 16 vCPUs (Intel Xeon).", "r²SCAN+rVV10 single point with band energies (12 atoms, 24 k-points, bands at 20 k-points): 16 s on 4 vCPUs (Intel Xeon).", "r²SCAN+rVV10+SOC single point with band energies, 2 runs (12 atoms, 16 k-points): 13 s (bands at 14 k-points) and 23 s (with a search for the band edges over many further k-points) on 16 vCPUs (Intel Xeon).", "Together these used 28 vCPU-minutes."]}}